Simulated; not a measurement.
{"material": "amorphous SiO₂/largely crystalline HfO₂ with an oxide layer of 75% Nb and 25% Sc", "family": "dipole layers between amorphous silica and largely crystalline hafnia", "design": {"dopant": "Sc", "codopant": "Nb", "share": 75}, "added_cations_1e14_per_cm2": {"Nb": 5.44, "Sc": 1.81}, "method": "Learned potentials made this structure. NEP89 quenched the two films, and PET-MAD relaxed them, and then, with every mass set to 25 u, melted the middle of the stack at 5000 K, held it at 3200 K for 4.5 ps, cooled it to 1400 K in 9 ps and then to 100 K, and relaxed it. r²SCAN at 500 eV (PAW, Γ point, dipole correction) then relaxed it for up to 12 steps, towards 0.12 eV/Å. Atoms tagged 0 stayed where the potentials put them, and those tagged 2 moved as one body. The undoped stacks' and crystalline oxides' values were calculated beforehand in the DFT code, with the same PAW files. A threshold shift is the vacuum step of a blank, which is the same stack with a layer of HfO₂, less this stack's.", "check_against_measurements": "This method missed its check: for six elements, differences between mean shifts were 0.32 V off, where 0.25 was allowed and predicting no change gives 0.44. That supports a large change's direction, and not its size. The other quantities are unchecked. No measured shift was compared for Nb. Measured with Sc alone, in other stacks: −0.05 V for a whole film of its oxide, with fixed charge taken out (Adachi et al., ECS Transactions 11(4), 157, 2007).", "limits": "There is no silicon channel, gate metal or fixed charge, and the layer was put at the interface by hand. The potentials have no explicit long-range electrostatics. PET-MAD's energies favour large dipoles more than r²SCAN's do, so it probably exaggerates differences between layers. The slab's free faces can set its gap. The melt's height is fixed by an assumed volume for each oxide, which the added thickness mostly repeats.", "note": "This is one small glass. Its step scatters from glass to glass by 0.6 to 1.2 V, depending on the layer, so only the mean of many is a prediction. A state's shares are as the DFT code divides it among the atoms, and another division would give other shares.", "zero_of_the_shifts": "The blank only adds HfO₂ to HfO₂, which should shift nothing, yet its vacuum step lies 0.26 ± 0.05 V from that of the stack with no layer, for an unknown cause. So the zero of these shifts is unsure by about that much, and those from the blank were mostly more negative than the measured ones. This layer's mean shift is negative from the blank and positive from the stack with no layer, so the calculation doesn't show which way it moves a threshold.", "threshold_shift_of_all_cells_V": {"mean": -0.205, "standard_error": 0.066, "cells": 126, "mean_from_the_stack_with_no_layer": 0.056}, "r2SCAN": {"vacuum_step_hafnia_less_silica_eV": -0.14, "slab_gap_eV": 3.412, "highest_filled_state_shares": {"Si": 0.0, "O": 0.95, "Hf": 0.05, "Nb": 0.0, "Sc": 0.0}, "lowest_empty_state_shares": {"Si": 0.0, "O": 0.29, "Hf": 0.02, "Nb": 0.63, "Sc": 0.07}, "threshold_shift_V": -1.881, "largest_force_left_eV_per_angstrom": 0.097, "dopants": {"Nb": {"effective_coordination_number": 4.73, "oxygen_bond_angstrom": 1.93, "share_of_its_oxygens_on_Si": 0.26, "share_of_its_oxygens_on_Hf": 0.39}, "Sc": {"effective_coordination_number": 4.79, "oxygen_bond_angstrom": 2.099, "share_of_its_oxygens_on_Si": 0.45, "share_of_its_oxygens_on_Hf": 0.36}}, "Si_O_Si_bridges": 44, "oxygens_on_one_Si": 8, "O_O_bonds": 0}, "structure_from_the_learned_potentials": {"cell_angstrom": [10.5, 10.5, 29.0], "elements": "Si O O Si O O Si O O O O O O O O O O O Si Si O Si O O O O Si Si O O Si O O Si Si O Si O Si Si O O O O Si Si O O O O O O O Si Si O O O Si Si Si O O Si O O O Si O O O Si O Hf Hf O Hf O O O Hf O O Hf O O O O O O Hf Hf Hf O O O O Hf O Hf Hf O O Hf Hf O O Hf O Hf Hf O Hf O Hf O Hf O O O O O Hf O O Hf O O O Hf O O O O O O O O O O O Hf O Hf O Nb Sc O Nb O Nb O O Sc Nb O Nb O O O O O O O O O Nb O O O", "tags": "11011001011100100110111101100100010001010000011110010010001101101000101011122212211221222112121122221112122112222112111122112212112121122122111211111111111111111111111111", "positions_angstrom": [[3.934, 9.834, 11.282], [3.522, 6.793, 9.528], [6.627, 9.704, 5.23], [9.298, 2.056, 11.607], [7.744, 6.451, 11.949], [6.718, 4.893, 7.423], [4.509, 2.993, 8.136], [5.892, 2.908, 8.969], [7.6, 8.615, 7.521], [9.024, 2.966, 12.89], [5.214, 5.946, 11.319], [9.051, 8.854, 9.856], [5.556, 5.339, 5.086], [1.045, 4.351, 5.747], [4.138, 9.814, 9.685], [8.348, 3.036, 8.087], [1.243, 9.675, 5.36], [7.334, 4.779, 10.01], [1.051, 6.118, 11.054], [0.204, 8.68, 6.137], [3.994, 8.277, 11.702], [5.83, 0.016, 13.391], [2.043, 2.034, 13.323], [0.884, 7.499, 10.126], [4.457, 6.346, 7.206], [8.164, 0.992, 11.219], [3.835, 6.792, 11.114], [7.862, 9.688, 6.306], [9.864, 2.401, 6.05], [1.028, 4.848, 10.065], [4.021, 10.445, 8.246], [7.293, 3.114, 5.638], [2.915, 6.08, 5.113], [0.794, 3.282, 9.723], [3.371, 5.82, 8.268], [4.822, 3.277, 6.557], [7.117, 3.914, 8.667], [0.028, 0.896, 11.975], [1.555, 5.878, 6.002], [6.736, 6.072, 10.78], [3.652, 4.265, 8.686], [3.831, 10.454, 5.126], [1.917, 5.953, 7.584], [3.85, 1.557, 8.336], [6.113, 4.17, 6.085], [1.645, 1.342, 11.916], [6.765, 7.331, 9.713], [10.359, 6.095, 12.116], [5.149, 0.169, 11.919], [1.891, 1.73, 5.979], [5.171, 9.845, 7.264], [1.802, 2.338, 10.618], [8.015, 0.734, 6.795], [0.844, 2.901, 6.483], [9.018, 6.475, 12.953], [9.223, 9.119, 5.628], [2.683, 10.059, 7.41], [0.941, 3.118, 8.097], [10.346, 8.037, 9.036], [7.996, 7.898, 8.875], [2.395, 0.167, 5.924], [2.499, 6.16, 11.791], [9.018, 7.514, 16.52], [8.362, 2.306, 6.616], [2.5, 10.496, 11.654], [4.749, 7.971, 5.207], [0.517, 7.113, 5.745], [4.431, 6.442, 5.592], [9.261, 6.891, 8.547], [0.293, 8.938, 7.744], [9.836, 2.887, 10.32], [5.069, 9.499, 5.665], [8.187, 9.114, 18.489], [6.606, 2.117, 19.813], [9.174, 0.406, 18.735], [3.753, 9.069, 22.094], [4.87, 7.321, 22.383], [6.235, 0.318, 23.856], [7.709, 3.811, 20.082], [3.752, 5.574, 22.095], [4.868, 0.32, 22.381], [10.383, 7.41, 20.181], [7.701, 0.375, 20.15], [7.534, 9.063, 23.484], [3.753, 2.072, 22.093], [2.452, 7.353, 19.912], [9.003, 5.567, 22.095], [6.28, 2.064, 21.897], [8.678, 0.314, 23.906], [4.913, 9.41, 14.159], [9.018, 7.216, 18.577], [2.285, 9.068, 23.488], [1.32, 5.646, 19.782], [3.429, 3.822, 23.907], [1.322, 7.529, 15.938], [2.449, 3.965, 19.761], [8.678, 3.812, 23.905], [4.868, 3.822, 22.381], [8.683, 7.316, 23.912], [7.53, 2.063, 23.482], [4.043, 0.286, 18.487], [0.032, 5.698, 18.248], [7.351, 9.918, 13.26], [2.282, 2.07, 23.483], [3.939, 7.309, 18.434], [0.986, 3.82, 23.857], [9.005, 9.063, 22.094], [1.369, 9.115, 19.799], [2.554, 5.718, 17.89], [10.122, 7.315, 22.386], [10.118, 3.815, 22.382], [1.034, 9.059, 21.904], [7.533, 5.564, 23.484], [2.706, 9.149, 18.057], [6.62, 9.056, 19.831], [3.434, 7.322, 23.914], [1.497, 2.113, 19.785], [7.949, 5.504, 18.313], [2.466, 0.282, 20.016], [10.417, 0.232, 20.293], [6.281, 9.062, 21.9], [6.241, 7.316, 23.857], [3.694, 3.974, 18.038], [10.072, 9.705, 15.445], [6.236, 3.818, 23.855], [2.282, 5.57, 23.487], [10.185, 1.9, 15.157], [1.03, 2.064, 21.899], [4.673, 0.236, 16.423], [9.198, 3.813, 18.584], [6.281, 5.565, 21.899], [0.17, 9.363, 18.094], [1.031, 5.564, 21.901], [5.156, 3.716, 20.101], [5.383, 8.942, 18.183], [3.429, 0.321, 23.906], [9.002, 2.063, 22.091], [5.065, 5.561, 18.264], [0.991, 7.315, 23.862], [0.987, 0.32, 23.856], [7.597, 7.251, 20.054], [6.458, 5.477, 19.764], [5.102, 7.335, 20.209], [10.119, 0.314, 22.382], [5.152, 0.253, 20.213], [5.929, 1.919, 16.084], [0.97, 5.336, 16.355], [9.132, 8.045, 13.412], [1.449, 2.31, 15.165], [1.921, 0.509, 15.823], [1.102, 9.283, 16.381], [5.722, 1.391, 14.227], [3.079, 2.03, 18.385], [8.783, 9.814, 11.937], [8.314, 8.649, 15.272], [5.678, 1.658, 18.082], [5.354, 8.908, 15.939], [4.819, 3.316, 16.299], [4.152, 7.62, 16.375], [0.638, 4.169, 14.599], [0.117, 2.022, 18.379], [8.129, 2.094, 18.288], [7.248, 10.007, 16.054], [8.754, 5.442, 14.149], [2.139, 3.576, 16.501], [7.552, 2.839, 15.549], [9.16, 3.642, 14.793], [10.443, 3.9, 20.231], [6.684, 7.681, 15.212], [9.636, 4.186, 16.57]]}, "structure_after_r2SCAN": {"cell_angstrom": [10.5, 10.5, 29.0], "elements": "Si O O Si O O Si O O O O O O O O O O O Si Si O Si O O O O Si Si O O Si O O Si Si O Si O Si Si O O O O Si Si O O O O O O O Si Si O O O Si Si Si O O Si O O O Si O O O Si O Hf Hf O Hf O O O Hf O O Hf O O O O O O Hf Hf Hf O O O O Hf O Hf Hf O O Hf Hf O O Hf O Hf Hf O Hf O Hf O Hf O O O O O Hf O O Hf O O O Hf O O O O O O O O O O O Hf O Hf O Nb Sc O Nb O Nb O O Sc Nb O Nb O O O O O O O O O Nb O O O", "tags": "11011001011100100110111101100100010001010000011110010010001101101000101011122212211221222112121122221112122112222112111122112212112121122122111211111111111111111111111111", "positions_angstrom": [[4.071, 9.828, 11.258], [3.546, 6.782, 9.532], [6.627, 9.704, 5.23], [9.451, 2.068, 11.562], [7.765, 6.46, 11.935], [6.718, 4.893, 7.423], [4.509, 2.993, 8.136], [5.892, 2.912, 8.961], [7.6, 8.615, 7.521], [9.159, 2.96, 12.842], [5.239, 5.906, 11.305], [9.078, 8.812, 9.821], [5.556, 5.339, 5.086], [1.045, 4.351, 5.747], [4.148, 9.771, 9.652], [8.348, 3.036, 8.087], [1.243, 9.675, 5.36], [7.36, 4.762, 10.009], [1.126, 6.12, 11.001], [0.204, 8.68, 6.137], [4.124, 8.275, 11.682], [6.06, 0.069, 13.22], [2.259, 2.124, 13.212], [0.933, 7.496, 10.068], [4.457, 6.346, 7.206], [8.365, 0.992, 11.1], [3.887, 6.795, 11.118], [7.862, 9.688, 6.306], [9.864, 2.401, 6.05], [1.226, 4.858, 10.012], [4.021, 10.445, 8.246], [7.293, 3.114, 5.638], [2.915, 6.08, 5.113], [0.92, 3.3, 9.71], [3.371, 5.82, 8.268], [4.822, 3.277, 6.557], [7.117, 3.914, 8.667], [0.203, 0.936, 11.926], [1.555, 5.878, 6.002], [6.762, 6.054, 10.782], [3.652, 4.265, 8.686], [3.831, 10.454, 5.126], [1.917, 5.953, 7.584], [3.85, 1.557, 8.336], [6.113, 4.17, 6.085], [1.816, 1.373, 11.866], [6.783, 7.288, 9.68], [10.356, 6.005, 11.941], [5.351, 0.167, 11.752], [1.891, 1.73, 5.979], [5.171, 9.845, 7.264], [1.948, 2.323, 10.531], [8.015, 0.734, 6.795], [0.844, 2.901, 6.483], [9.102, 6.49, 12.849], [9.223, 9.119, 5.628], [2.683, 10.059, 7.41], [0.941, 3.118, 8.097], [10.36, 7.999, 9.007], [8.009, 7.863, 8.853], [2.395, 0.167, 5.924], [2.527, 6.233, 11.809], [9.338, 7.598, 16.336], [8.362, 2.306, 6.616], [2.66, 10.508, 11.67], [4.749, 7.971, 5.207], [0.517, 7.113, 5.745], [4.431, 6.442, 5.592], [9.278, 6.864, 8.495], [0.293, 8.938, 7.744], [9.967, 2.961, 10.316], [5.069, 9.499, 5.665], [8.509, 9.185, 18.296], [6.922, 2.19, 19.606], [9.484, 0.481, 18.537], [4.088, 9.149, 21.88], [5.205, 7.4, 22.169], [6.57, 0.397, 23.642], [8.023, 3.89, 19.899], [4.086, 5.654, 21.881], [5.203, 0.399, 22.166], [10.715, 7.501, 19.967], [8.028, 0.451, 19.949], [7.869, 9.143, 23.27], [4.088, 2.151, 21.879], [2.78, 7.438, 19.713], [9.338, 5.646, 21.881], [6.614, 2.143, 21.683], [9.013, 0.393, 23.692], [5.154, 9.472, 14.001], [9.338, 7.286, 18.393], [2.62, 9.147, 23.274], [1.65, 5.727, 19.582], [3.764, 3.901, 23.693], [1.657, 7.582, 15.754], [2.767, 4.041, 19.562], [9.013, 3.892, 23.691], [5.203, 3.902, 22.167], [9.018, 7.395, 23.698], [7.865, 2.142, 23.268], [4.342, 0.363, 18.284], [0.355, 5.79, 18.052], [7.575, 9.953, 13.124], [2.618, 2.149, 23.269], [4.255, 7.373, 18.237], [1.322, 3.9, 23.643], [9.34, 9.143, 21.88], [1.687, 9.19, 19.584], [2.884, 5.798, 17.702], [10.457, 7.395, 22.172], [10.453, 3.894, 22.168], [1.369, 9.138, 21.69], [7.868, 5.644, 23.27], [3.017, 9.211, 17.833], [6.944, 9.134, 19.625], [3.769, 7.402, 23.7], [1.816, 2.182, 19.577], [8.268, 5.582, 18.121], [2.796, 0.346, 19.799], [10.751, 0.305, 20.071], [6.616, 9.141, 21.686], [6.576, 7.395, 23.643], [4.021, 4.052, 17.872], [10.429, 9.719, 15.119], [6.572, 3.898, 23.641], [2.617, 5.65, 23.273], [10.427, 1.969, 15.08], [1.364, 2.143, 21.685], [4.965, 0.306, 16.213], [9.504, 3.879, 18.417], [6.616, 5.645, 21.685], [0.483, 9.448, 17.856], [1.366, 5.643, 21.687], [5.468, 3.788, 19.873], [5.702, 9.019, 17.966], [3.764, 0.401, 23.692], [9.337, 2.142, 21.877], [5.394, 5.634, 18.055], [1.326, 7.394, 23.648], [1.322, 0.399, 23.642], [7.926, 7.33, 19.861], [6.785, 5.56, 19.558], [5.434, 7.415, 19.987], [10.454, 0.394, 22.168], [5.482, 0.334, 19.988], [6.138, 2.005, 15.881], [1.272, 5.424, 16.18], [9.338, 8.066, 13.206], [1.692, 2.386, 15.067], [2.205, 0.602, 15.675], [1.42, 9.338, 16.166], [6.012, 1.467, 14.009], [3.387, 2.104, 18.185], [9.002, 9.821, 11.836], [8.629, 8.759, 15.121], [5.969, 1.763, 17.865], [5.673, 8.96, 15.768], [5.01, 3.388, 16.048], [4.484, 7.664, 16.172], [0.868, 4.232, 14.437], [0.438, 2.093, 18.174], [8.442, 2.168, 18.11], [7.573, 10.096, 15.901], [8.915, 5.496, 14.082], [2.379, 3.66, 16.369], [7.786, 2.915, 15.458], [9.39, 3.697, 14.696], [10.777, 3.98, 20.024], [7.004, 7.778, 14.99], [9.917, 4.26, 16.429]]}, "run_times": ["melt and quench of 2 cells with the learned potential PET-MAD, 64 runs (170 atoms): 2,147 to 6,907 s each on 4 vCPUs (AMD EPYC, Intel Xeon).", "r²SCAN relaxation, 126 runs (170 atoms): 148 to 974 s each on 16 vCPUs (AMD EPYC, Intel Xeon).", "HSE06 single point, 4 runs (170 atoms): 543 to 800 s each on 16 vCPUs (AMD EPYC, Intel Xeon)."]}